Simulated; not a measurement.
{"formula": "MnO2", "space_group": "C2/m", "property": "Bader charges", "method": {"name": "r²SCAN+U (U = 1.7 eV on Mn), with Bader's analysis of the density", "program": "our DFT code", "known_error": "In our tests on over 100 crystals, our DFT code's and VASP's mean charges of an element differed by 0.01 e in the median, and by about 0.3 e at most, in perchlorates, where our DFT code's match a calculation with all the electrons."}, "notes": ["Sites are numbered by element in the order of the structure's list, and are given only where an element's atoms differ by 0.05 e or more.", "A Bader charge is not an oxidation state: in a salt it's usually smaller, and in an alloy it also counts how the atoms share the space.", "Our own script averages the atoms' charges, and gives any maximum of the density on a bond between two like atoms of a non-metal or metalloid to those atoms.", "The remaining notes are on the crystal's structure and ground state.", "In our tests on oxides, the gap in r²SCAN with a U missed measured ones by 0.5 eV on average, and was about as often too wide as too narrow.", "r²SCAN+U can choose the wrong magnetic order, or give one to a crystal that really has none."], "values": {"mean_charges_e": {"Mn": 2.04, "O": -1.02}, "charges_of_unlike_sites_e": {"O1": -1.05, "O2": -0.96, "O3": -1.05}, "mean_basin_volumes_Å3": {"Mn": 6.6, "O": 11.2}}, "structure": {"cell": {"a": 13.624, "b": 2.869, "c": 4.465, "beta": 92.54}, "sites": [["Mn", "2a", 0, 0, 0], ["Mn", "4i", 0.3411, 0, 0.479], ["O", "4i", 0.0995, 0, 0.3099], ["O", "4i", 0.228, 0, 0.7148], ["O", "4i", 0.4379, 0, 0.1878]], "relaxed_in": "r²SCAN+U (U = 1.7 eV on Mn)", "starting_structure": "a calculated one from the Materials Project"}, "ground_state": {"method": "r²SCAN+U", "program": "our DFT code", "energy_above_hull_meV_per_atom": 0, "magnetic_order": "ferrimagnetic"}, "run_times": {"this_property": ["Our DFT code, r²SCAN+U single point with Bader charges (9 atoms, 450 k-points, spin-polarised): 21 s on 16 vCPUs (AMD EPYC)."]}}